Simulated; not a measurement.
{"material": "amorphous Sn₁₄Se₈₆", "family": "selector and phase-change alloys", "design": {"base": "Se", "second": "Sn", "second_percent": 14, "third": null, "third_percent": 0, "fourth": null, "fourth_percent": 0}, "nominal_atomic_percent": {"Se": 86.0, "Sn": 14.0}, "method": "One cell of this glass, which learned potentials quenched from the melt and DFT then relaxed. One cell's values scatter about the glass's. The melts were cooled under a load, which was chosen to bring six trial glasses near their measured densities. So fast a quench leaves more disorder than a real glass has, and the composition may really crystallise or unmix. VASP then calculated the cells in r²SCAN+rVV10 at one k-point, without spin. A cell counts as relaxed if no force is over 0.15 eV/Å. A learned potential proposes how the ions follow a strain or a field, and directions in which it slides are pinned. That can leave one cell's modulus a fifth too high. The moduli are Voigt's averages, an upper bound. Neighbours are counted within 0.4 Å of the sum of their covalent radii but not across four-membered rings, and their means are over the atoms. The mean bond length averages each kind of bond's median. The formation energy is from the elements' crystals and molecules, whose runs had their own cutoff and k-meshes, with no correction. The electrons' responses are plain r²SCAN's. The spectrum is of independent electrons on a finer mesh, with the empty bands raised by HSE06's shift. Tauc's line is fitted where α is 100,000 to 400,000 per cm. The index is at 1550 nm, from that spectrum alone. The index leaves out the defects' absorption, below the Tauc gap or under 0.25 eV in r²SCAN. A nearly gapless cell's index can be a fifth from the others'.", "check_against_measurements": {"summary": "Against measurements on chalcogenide films and glasses, this method's mean error, and its root-mean-square error in a change, were: density 3% low and 4% (32 cases, and 1 with no value); Young's modulus 14% low and 20% (32 cases); index 7% high and 11% (18 cases); dielectric constant κ 4% high and 24% (8 cases, and 2 with no value); Tauc gap 22% low and 29% (27 cases). Over amorphous materials of all sorts, they were 1% high and 2% for 50 bond lengths, and 1% high and 13% for 53 coordination numbers. Between like materials the Tauc gap did no better than predicting no change. There were too few cases to judge dielectric constant κ. No formation energy or thermal conductivity was compared.", "properties": {"density": {"bar": "met", "least_change_taken_as_resolved": "10%"}, "Young's modulus": {"bar": "missed, with an error in a change of 20%, against a bar of 13% and 44% for predicting no change", "least_change_taken_as_resolved": "22%"}, "refractive index": {"bar": "missed, with an error in a change of 11%, against a bar of 3.5% and 22% for predicting no change", "least_change_taken_as_resolved": "13%"}, "mean bond length": {"bar": "missed, with an error in a change of 2.7% among films, against a bar of 2% and 22% for predicting no change", "least_change_taken_as_resolved": "4%"}, "mean coordination number": {"bar": "missed, with an error in a change of 13% (15% among films), against a bar of 10% and 69% for predicting no change", "least_change_taken_as_resolved": "17%"}}, "failed": {"Tauc gap, between like materials": "an error in a change of 29%, against a bar of 9% and 24% for predicting no change"}}, "atoms_in_the_cell": {"Se": 86, "Sn": 14}, "density_g_per_cm3": 4.497, "youngs_modulus_gpa": 12.685, "mean_coordination": 2.3, "mean_bond_length_angstrom": 2.465, "formation_energy_ev_per_atom": -0.057, "static_dielectric_constant": 10.239, "refractive_index": 2.732, "tauc_gap_ev": 1.244, "bulk_modulus_gpa": 11.46, "shear_modulus_gpa": 4.821, "electronic_dielectric_constant": 7.212, "hse06_gap_between_levels_at_gamma_ev": 1.356, "failures": [], "structure_from_the_learned_potential": {"cubic_cell_side_angstrom": 14.537, "positions_angstrom": {"Se": [[7.98, 12.922, 7.369], [10.626, 1.866, 11.025], [5.224, 4.029, 5.448], [9.413, 11.305, 9.791], [0.958, 5.332, 1.015], [10.925, 2.891, 8.941], [3.376, 10.753, 13.853], [0.258, 12.644, 14.154], [4.415, 3.017, 0.026], [11.35, 7.125, 8.823], [1.333, 2.31, 12.933], [1.827, 1.094, 1.974], [9.592, 0.254, 2.12], [12.123, 6.544, 0.249], [6.6, 6.379, 0.191], [6.851, 11.233, 3.738], [0.107, 8.68, 13.878], [7.271, 14.414, 5.697], [0.194, 2.291, 5.618], [7.321, 1.589, 10.427], [7.088, 7.926, 9.674], [12.569, 9.755, 7.552], [14.331, 6.585, 6.212], [10.998, 13.335, 1.051], [0.129, 2.903, 9.158], [4.884, 5.101, 11.293], [1.51, 11.712, 3.653], [0.639, 9.307, 1.528], [5.935, 11.935, 8.029], [3.316, 10.274, 9.601], [7.78, 1.92, 6.736], [9.583, 3.474, 4.311], [12.254, 13.544, 9.061], [11.491, 8.805, 12.134], [4.986, 8.275, 6.164], [6.867, 12.33, 12.947], [13.093, 14.229, 3.591], [9.518, 10.626, 0.546], [3.561, 6.426, 2.994], [2.199, 6.276, 13.775], [8.783, 5.513, 11.632], [13.61, 8.418, 3.028], [13.543, 6.278, 9.41], [7.596, 6.846, 3.48], [3.504, 12.217, 4.767], [7.907, 5.369, 7.493], [0.031, 10.936, 7.327], [8.243, 14.254, 13.336], [8.527, 8.97, 13.798], [5.937, 1.359, 3.157], [9.856, 5.868, 0.699], [10.104, 13.621, 9.976], [13.252, 12.275, 10.797], [12.925, 1.462, 11.607], [3.575, 1.157, 10.279], [11.304, 6.542, 4.923], [12.656, 5.329, 12.877], [12.78, 12.206, 4.701], [9.912, 3.668, 14.527], [0.075, 8.085, 10.419], [5.467, 13.028, 11.269], [6.307, 3.681, 3.409], [13.241, 3.073, 2.328], [6.133, 2.019, 8.432], [12.813, 10.174, 13.491], [3.173, 14.253, 5.881], [12.754, 1.343, 13.911], [4.275, 12.56, 0.571], [1.727, 4.597, 9.35], [6.013, 8.932, 11.495], [12.708, 1.149, 5.395], [3.892, 8.694, 2.396], [10.589, 12.577, 5.474], [10.392, 13.494, 13.163], [10.533, 9.556, 2.416], [4.061, 0.107, 12.354], [6.764, 3.109, 14.387], [3.017, 3.815, 4.663], [3.774, 8.466, 11.094], [1.808, 11.853, 12.542], [2.023, 7.147, 6.802], [11.435, 4.259, 5.495], [14.498, 6.38, 3.897], [1.053, 1.423, 7.615], [6.444, 8.752, 0.432], [9.045, 9.306, 6.637]], "Sn": [[13.991, 3.607, 14.301], [9.775, 5.154, 9.31], [1.396, 9.056, 8.388], [5.989, 8.808, 3.844], [1.95, 13.13, 1.526], [3.439, 1.365, 3.91], [9.263, 10.713, 4.336], [6.95, 3.722, 11.837], [2.925, 3.449, 11.324], [4.214, 5.516, 0.656], [10.765, 2.585, 2.158], [6.574, 9.49, 7.685], [11.794, 10.306, 10.012], [8.886, 6.871, 5.678]]}}, "structure_relaxed_by_dft": {"cubic_cell_side_angstrom": 14.615, "positions_angstrom": {"Se": [[8.074, 12.906, 7.367], [10.635, 1.919, 11.052], [5.288, 4.055, 5.466], [9.464, 11.368, 9.888], [0.982, 5.333, 1.043], [10.905, 2.882, 8.939], [3.347, 10.801, 13.989], [0.276, 12.756, 14.299], [4.434, 3.002, 14.546], [11.419, 7.163, 8.778], [1.27, 2.321, 13.033], [1.82, 1.093, 2.054], [9.71, 0.246, 2.129], [12.148, 6.623, 0.214], [6.588, 6.346, 0.131], [6.877, 11.26, 3.767], [0.071, 8.73, 13.977], [7.274, 14.454, 5.759], [0.191, 2.297, 5.681], [7.285, 1.616, 10.453], [7.216, 7.968, 9.694], [12.63, 9.874, 7.654], [14.435, 6.609, 6.245], [11.051, 13.345, 1.051], [0.078, 2.982, 9.173], [4.9, 5.094, 11.243], [1.559, 11.775, 3.631], [0.609, 9.363, 1.551], [6.056, 11.927, 8.13], [3.278, 10.325, 9.746], [7.839, 1.873, 6.791], [9.682, 3.408, 4.319], [12.296, 13.631, 9.133], [11.535, 8.828, 12.182], [5.124, 8.189, 6.237], [6.905, 12.438, 12.991], [13.176, 14.304, 3.624], [9.48, 10.692, 0.597], [3.539, 6.43, 3.002], [2.203, 6.281, 13.85], [8.877, 5.508, 11.648], [13.727, 8.417, 3.085], [13.587, 6.305, 9.424], [7.709, 6.986, 3.447], [3.579, 12.362, 4.684], [7.969, 5.458, 7.507], [0.038, 11.01, 7.416], [8.364, 14.337, 13.34], [8.541, 8.99, 13.948], [5.914, 1.326, 3.201], [9.895, 5.876, 0.649], [10.159, 13.71, 10.067], [13.317, 12.396, 10.892], [12.98, 1.751, 11.642], [3.518, 1.154, 10.368], [11.345, 6.557, 4.83], [12.746, 5.395, 12.947], [12.835, 12.275, 4.734], [9.999, 3.66, 0.001], [0.046, 8.104, 10.481], [5.482, 13.171, 11.354], [6.254, 3.669, 3.386], [13.361, 3.091, 2.381], [6.172, 2.161, 8.435], [12.838, 10.207, 13.563], [3.171, 14.312, 5.944], [12.78, 1.395, 13.936], [4.316, 12.634, 0.567], [1.737, 4.608, 9.454], [6.128, 9.076, 11.46], [12.772, 1.174, 5.392], [3.865, 8.701, 2.499], [10.626, 12.638, 5.461], [10.513, 13.556, 13.239], [10.642, 9.649, 2.416], [4.009, 0.125, 12.461], [6.801, 3.105, 14.389], [3.027, 3.771, 4.817], [3.907, 8.49, 11.142], [1.79, 11.882, 12.664], [2.037, 7.24, 6.854], [11.487, 4.308, 5.504], [14.594, 6.363, 3.933], [1.019, 1.425, 7.705], [6.411, 8.728, 0.424], [9.156, 9.375, 6.623]], "Sn": [[14.034, 3.648, 14.411], [9.846, 5.19, 9.312], [1.384, 9.106, 8.483], [6.005, 8.831, 3.902], [2.014, 13.222, 1.53], [3.434, 1.357, 3.997], [9.313, 10.775, 4.312], [6.978, 3.764, 11.859], [2.914, 3.444, 11.448], [4.214, 5.494, 0.64], [10.907, 2.578, 2.159], [6.705, 9.503, 7.702], [11.861, 10.418, 10.139], [8.96, 6.918, 5.665]]}}, "run_times": ["melt and quench on a learned NEP in LAMMPS, and an anneal on PET-MAD-S 1.6, 6 runs (100 atoms): 1,341 to 1,720 s each on 4 vCPUs (AMD EPYC).", "r²SCAN+rVV10 relaxation in VASP, 6 runs (100 atoms): 384 to 1,707 s each on 16 vCPUs (AMD EPYC).", "r²SCAN response to a field in VASP, 3 runs (100 atoms): 2,235 to 3,095 s each on 16 vCPUs (AMD EPYC).", "r²SCAN+rVV10 force constants in VASP, 3 runs (100 atoms): 420 to 713 s each on 16 vCPUs (AMD EPYC, Intel Xeon).", "r²SCAN+rVV10 elastic constants in VASP, 6 runs (100 atoms): 619 to 2,073 s each on 16 vCPUs (AMD EPYC, Intel Xeon).", "HSE06 levels in VASP, 4 runs (100 atoms): 223 to 310 s each on 16 vCPUs (AMD EPYC).", "r²SCAN optical spectrum in VASP, 4 runs (100 atoms): 392 to 1,145 s each on 16 vCPUs (AMD EPYC, Intel Xeon).", "r²SCAN response to a field in VASP, with no result: 81 s on 16 vCPUs (Intel Xeon)."]}